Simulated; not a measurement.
{"formula": "C3H10N2O5", "space_group": "Pna2_1", "property": "spin–orbit splittings at the band edges", "method": {"name": "r²SCAN with spin–orbit coupling", "program": "dft", "known_error": "In our tests on 11 semiconductors with no atom heavier than tellurium, r²SCAN's split-off energies were typically 5% under the measured ones (in Carrier and Wei, arXiv:cond-mat/0403409), while its gaps are usually too narrow, and its spin splittings have had only one test against measurement (Sakano et al., arXiv:1205.3005)."}, "notes": ["The bands, and so the gap, were made self-consistent with spin–orbit coupling, with no atom moved.", "Coordinates of k are in the reciprocal axes of the conventional cell.", "The remaining notes are on the crystal's structure and ground state.", "In a crystal of molecules, the gap in r²SCAN+rVV10 was typically 35 to 45% narrower than by G₀W₀ in our tests."], "structure": {"cell": {"a": 8, "b": 7.337, "c": 10.67}, "sites": [["C", "4a", 0.0089, 0.0511, 0], ["C", "4a", 0.136, 0.1603, 0.079], ["C", "4a", 0.2064, 0.5405, 0.5854], ["H", "4a", 0.0489, 0.6204, 0.9461], ["H", "4a", 0.0371, 0.6078, 0.2093], ["H", "4a", 0.0494, 0.0986, 0.2451], ["H", "4a", 0.1441, 0.809, 0.8903], ["H", "4a", 0.1619, 0.5984, 0.3364], ["H", "4a", 0.1667, 0.285, 0.0284], ["H", "4a", 0.1733, 0.6078, 0.8193], ["H", "4a", 0.1879, 0.7679, 0.2326], ["H", "4a", 0.2407, 0.1406, 0.4618], ["H", "4a", 0.2449, 0.5598, 0.1933], ["O", "4a", 0.0292, 0.0489, 0.8833], ["O", "4a", 0.0763, 0.209, 0.198], ["O", "4a", 0.0987, 0.0382, 0.5605], ["O", "4a", 0.1211, 0.5215, 0.4877], ["O", "4a", 0.1771, 0.4617, 0.6881], ["N", "4a", 0.1566, 0.6718, 0.905], ["N", "4a", 0.1569, 0.6327, 0.2421]], "relaxed_in": "r²SCAN+rVV10", "starting_structure": "a measured one from the Crystallography Open Database"}, "values": {"r²SCAN_gap_without_the_coupling_eV": 4.52, "r²SCAN_gap_with_the_coupling_eV": 4.52, "valence_top_at": "near k = (0.25, 0, 0)", "conduction_bottom_at": "Γ", "valence_spin_splitting_meV": 0, "conduction_spin_splitting_meV": 0, "conduction_spin_splitting_coefficient_α_eV_Å": "under 0.05"}, "ground_state": {"method": "r²SCAN+rVV10", "program": "dft", "energy_above_hull_meV_per_atom": 71, "magnetic_order": "none"}, "notes_on_the_results": {"notes": ["Without the coupling, neither edge is a threefold level that lies clear of the other bands, so no split-off energy is given.", "Spins at the valence edge: the band's two branches lie within 1 meV of each other. The edge lies 0.196 Å⁻¹ from Γ, where time reversal makes them meet, and 15 meV higher than the band there. That is more than the splitting, so the edge has been moved by something else, and no linear coefficient describes it.", "Spins at the conduction edge: the band's two branches lie within 1 meV of each other. Near Γ they have no splitting that is linear in k, or one with a coefficient under 0.05 eV Å.", "The remaining notes are on the crystal's structure and ground state.", "Its volume ends 6% smaller than in the measured structure from which it began. The calculation leaves out thermal and zero-point expansion."]}, "run_times": {"this_property": ["r²SCAN single point, 2 runs (80 atoms): 16 s (72 k-points) and 18 s (3×3×3 k-mesh) on 16 vCPUs.", "r²SCAN single point with band energies, 3 runs (80 atoms, 3×3×3 k-mesh): from 12 s (bands at 10 k-points) to 56 s (bands at 55 k-points) on 16 vCPUs, summing to 88 s.", "r²SCAN+SOC single point with band energies (80 atoms, 3×3×3 k-mesh, with a search for the band edges over many further k-points): 3.9 min on 16 vCPUs (AMD EPYC).", "Together these used 94 vCPU-minutes."]}}